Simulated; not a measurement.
{"formula": "Y2Cu6Zn", "space_group": "P-3m1", "property": "electric field gradients and quadrupole couplings", "method": {"name": "r²SCAN", "program": "dft", "known_error": "In our tests on 74 crystals, 83 quadrupole couplings of various elements lay typically 10% from the measured ones, and within 25% four times in five, though small ones can be far off."}, "notes": ["The gradients are for atoms at rest. Vzz is the tensor's principal value of largest size. A coupling is the size of eQVzz/h, for the isotope's tabulated quadrupole moment Q (Stone, IAEA, INDC(NDS)-0833, 2021)."], "caution": "Some of these results are doubtful; see the notes after them.", "structure": {"cell": {"a": 5.401, "c": 5.615}, "sites": [["Y", "2d", "1/3", "2/3", 0.1554], ["Cu", "6i", 0.1787, 0.8213, 0.6597], ["Zn", "1a", 0, 0, 0]], "relaxed_in": "r²SCAN", "starting_structure": "a calculated one from the Alexandria database"}, "values": {"sites": {"Y": {"Vzz_1e21_V_per_m2": -0.58, "asymmetry": 0.0}, "Cu": {"Vzz_1e21_V_per_m2": 2.21, "asymmetry": 0.18, "Vzz_axis": "at right angles to c", "isotope": "63Cu", "quadrupole_coupling_size_MHz": 11.8, "highest_NQR_line_MHz": 5.91}, "Zn": {"Vzz_1e21_V_per_m2": 0.52, "asymmetry": 0.0, "isotope": "67Zn", "quadrupole_coupling_size_MHz": 1.52, "highest_NQR_line_MHz": 0.456}}}, "ground_state": {"method": "r²SCAN", "program": "dft", "energy_above_hull_meV_per_atom": 60, "magnetic_order": "none"}, "notes_on_the_results": {"notes": ["By Löwdin's projections, Cu's d orbitals hold 9.76 electrons, and dxy + dx²−y² − (dxz + dyz)/2 − dz² is +0.02, with z along the axis of Vzz. These counts move charge from anions to cations, so they compare only between sites with like neighbours, and to about 0.03 electron. A positive imbalance makes Vzz more positive, but uneven p orbitals, which aren't counted, often outweigh it.", "At Y and Zn, a coarser mesh of k-points may change the gradient by up to a quarter, or by 0.04 × 10²¹ V/m² where it is small."]}, "run_times": {"this_property": ["r²SCAN single point with electric field gradients, 2 runs (9 atoms): 12 s (1,440 k-points) and 23 s (15×15×15 k-mesh) on 16 vCPUs (AMD EPYC).", "r²SCAN single point (9 atoms, 9×9×9 k-mesh): 31 s on 4 vCPUs (AMD EPYC).", "Together these used 11 vCPU-minutes."]}}